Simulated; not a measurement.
{"formula": "ThOTe", "space_group": "P4/nmm", "property": "relaxed structure and formation energy", "method": {"name": "r²SCAN+rVV10", "program": "our DFT code", "known_error": "On compounds with a large volume per atom in our tests, it missed measured formation enthalpies by 0.06 eV per atom and volumes by 1.7% on average. Its competing phases and elements may have used one too. Put on one zero, their energies agreed within 0.13 meV per atom in nine of ten, but about one magnetic run in fifty ended in another state."}, "notes": ["The values with spin–orbit coupling rest on a further run, with no atom moved. All the others leave it out. In our tests on ThN and ThTe, the coupling raised the formation energy by 0.01 eV per atom in our DFT code, but by 0.06 and 0.03 in VASP.", "The hull is built from a list of measured and predicted phases of these elements, in the same method. Most of those were relaxed by a learned potential and then loosely by DFT, which in a few left the potential's cell as it was.", "In our tests the cohesive energies of Th to Cm missed by up to 1 eV per atom.", "The formation energy is relative to fcc Th, O₂ molecules and trigonal Te.", "Thorium has no stable isotope, so this crystal is radioactive.", "Its two gaps alone don't show whether spin–orbit coupling has inverted the bands.", "With spin–orbit coupling a gap in r²SCAN+rVV10 is usually too narrow, unless the bands are inverted, so it needn't be nearer the real one than the gap without."], "caution": "Some of these results are doubtful; see the notes after them.", "values": {"formation_energy_eV_per_atom": -2.934, "energy_above_hull_meV_per_atom": 0, "cohesive_energy_eV_per_atom": 6.84, "band_gap_eV": 0.59, "gap_is_direct": true, "least_direct_gap_eV": 0.59, "density_g_per_cm3": 9.58, "volume_Å3_per_atom": 21.71, "magnetic_order": "none", "formation_energy_with_spin_orbit_eV_per_atom": -2.929, "band_gap_with_spin_orbit_eV": 0.27, "least_direct_gap_with_spin_orbit_eV": 0.27, "dimensions_of_bonding": 3, "is_polar": false, "nearest_neighbours_Å": {"Th–O": 2.43, "Th–Te": 3.28}, "neighbours": {"Th": "4 O at 2.43 Å and 5 Te (4 at 3.28 and 1 at 3.60 Å) [1 more Te at 4.04 Å]", "O": "4 Th at 2.43 Å", "Te": "5 Th (4 at 3.28 and 1 at 3.60 Å)"}, "shortest_distances_of_other_pairs_Å": {"Th–Th": 3.88}, "lowest_mixture_of_other_formulas": [{"formula": "ThO2", "space_group": "Fm-3m", "share_of_atoms": 0.5, "formation_energy_eV_per_atom": -4.249, "structure_is_from": "the Materials Project"}, {"formula": "ThTe2", "space_group": "Pnma", "share_of_atoms": 0.5, "formation_energy_eV_per_atom": -1.425, "structure_is_by_analogy": true}], "energy_above_that_mixture_meV_per_atom": -97}, "measured": ["Measured at an unlisted temperature: a = 4.128 Å and c = 7.558 Å (Beck and Dausch, Zeitschrift für anorganische und allgemeine Chemie 571, 162, 1989; COD 1539644). The relaxed volume is 1.2% larger. In the measured cell, the relaxed fractional coordinates put every atom within 0.03 Å of its measured place.", "The measured optical gap is 1.45 eV, at an unstated temperature, by optical absorption, on a single crystal, taken here to be of the form with space group P4/nmm (Koscielski et al., Inorganic Chemistry, 2012).", "Measured: density 9.72 g/cm³ (PbFCl type, X-ray density, X-ray diffraction).", "Measured: volume 21.27 Å³/atom (100 K, diffraction).", "Measured: volume 21.47 Å³/atom (diffraction)."], "structure": {"origin_choice": 2, "cell": {"a": 4.129, "c": 7.642}, "sites": [["Th", "2c", 0.25, 0.25, 0.1674], ["O", "2a", 0.75, 0.25, 0], ["Te", "2c", 0.25, 0.25, 0.6383]], "relaxed_in": "r²SCAN+rVV10", "before_relaxation": {"source": "a measured one from the Crystallography Open Database", "space_group": "P4/nmm", "origin_choice": 2, "cell": {"a": 4.128, "c": 7.558}, "sites": [["Th", "2c", 0.25, 0.25, 0.1708], ["O", "2a", 0.75, 0.25, 0], ["Te", "2c", 0.25, 0.25, 0.6348]]}}, "notes_on_the_results": {"notes": ["DFT reaches this structure both by itself and after a learned potential has taken the relaxation's first steps. No distortion of lower symmetry was looked for, except any that an order of spins or orbitals brings, so the crystal may be unstable against one.", "With a gap as narrow as this crystal's, r²SCAN+rVV10 can put the wrong valley lowest, as it does in Ge.", "Through its 4 O and 5 Te, Th shares faces with 4 Th, edges with 8 Th, and corners with 4 Th.", "An estimate puts this formula's other structure higher. It rests on a stored DFT result in our DFT code's r²SCAN, shifted by a fit to the scale of our DFT code's r²SCAN+rVV10. Only the shift depends on a structure that a learned potential relaxed.", "The relaxed crystal is itself among the listed phases, one from the Materials Project, and the Materials Project or the COD lists a sample in its space group.", "No moments survive from a start with parallel spins.", "The band gap is direct, at Γ.", "At its size, the gap in r²SCAN+rVV10 is typically 20 to 40% too narrow, by our tests, and can be under half the real one."]}, "run_times": {"relaxation_and_ground_state": ["Our DFT code, r²SCAN+rVV10 single point, 6 runs (6 atoms): from 7 s (100 k-points) to 14 s (64 k-points, spin-polarised) on 4 vCPUs, summing to 67 s.", "Our DFT code, r²SCAN+rVV10 relaxation, 3 runs (6 atoms): from 6 s (150 k-points, 3 steps) to 17 s (128 k-points, 8 steps) on 4 vCPUs (Intel Xeon), summing to 32 s.", "Our DFT code, r²SCAN+rVV10 single point with band energies, 2 runs (6 atoms, 192 k-points): 7 s (bands at 3 k-points) and 14 s (bands at 108 k-points) on 4 vCPUs (AMD EPYC).", "Our DFT code, r²SCAN+rVV10+SOC single point with band energies (6 atoms, 100 k-points, bands at 11 k-points): 25 s on 4 vCPUs (AMD EPYC).", "Our DFT code, r²SCAN+rVV10+SOC single point with band energies (6 atoms, 100 k-points, with a search for the band edges over many further k-points): 9 s on 16 vCPUs (AMD EPYC).", "Together these used 12 vCPU-minutes."]}}